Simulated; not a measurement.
{"formula": "NiAu3Zn", "space_group": "Cmcm", "property": "orbital make-up of the electronic states", "method": {"name": "r²SCAN, with Löwdin's projections of the states", "program": "our DFT code", "known_error": "In our tests on 61 crystals, our DFT code and VASP agreed within 0.05 eV on a centre and 1 point on a share nine times in ten, but another choice of orbitals often changes a share by 10 to 60% of itself, and typically moves a centre by 0.1 eV, or by 0.3 for an early metal's d and 0.7 for a metal's p."}, "notes": ["Our DFT code projects the states on free atoms' orbitals, made orthogonal by Löwdin's method, and our own script averages over energy, so counts and shares are approximate.", "A shell's centre is the mean energy of the middle 80% of its filled states, over all its element's atoms, and its marks are the means around their 10% and 90% points. Its count includes its share of the bonds, so a formally empty shell has one too.", "In our tests against measurement (in arXiv:1505.05245 and arXiv:2007.11150), r²SCAN put the d states of Zn and Cd 1.6 to 3.2 eV too high.", "Energies are from the Fermi level, and states are counted down to −12 eV, or −17 for Zn 3d. A shell may have gaps between its marks, so its centre is a mean and needn't be a level. Weight in a distant band can pull a mark far out, and the centre too.", "Densities of states are of both spins, and are converged to about 5%, except beside narrow peaks and in dips. Those at the Fermi level are averaged over about 0.1 eV, so beside a steep edge they take in its tail.", "These states are calculated without spin–orbit coupling, which would split Au 5d."], "caution": "Some of these results are doubtful; see the notes after them.", "values": {"filled_shells": {"Ni 3d": {"electrons_per_atom": 9.0, "centre_eV": -1.1, "lower_mark_eV": -3.2, "upper_mark_eV": -0.5}, "Au 5d": {"electrons_per_atom": 9.8, "centre_eV": -4.78, "lower_mark_eV": -6.7, "upper_mark_eV": -2.8}, "Zn 3d": {"electrons_per_atom": 10.0, "centre_eV": -7.75, "lower_mark_eV": -8.0, "upper_mark_eV": -6.4}}, "states_at_the_fermi_level_per_eV_per_atom": 0.43, "mean_states_per_eV_per_atom_in_ranges_from_the_fermi_level": {"−1.5 to 0 eV": 1.27, "−0.3 to 0 eV": 0.49, "0 to 0.3 eV": 0.4, "0 to 1.5 eV": 0.31}, "shares_at_the_fermi_level_percent": {"Ni 3d": 45, "Au 5d": 13, "the rest": 42}, "states_at_the_fermi_level_per_eV_per_atom_of_its_element": {"Ni 3d": 0.95, "Au 5d": 0.095, "Zn 3d": 0.007}}, "structure": {"cell": {"a": 4.119, "b": 17.988, "c": 4.116}, "sites": [["Ni", "4c", 0, 0.1541, 0.25], ["Au", "4c", 0, 0.5598, 0.25], ["Au", "4c", 0, 0.7504, 0.25], ["Au", "4c", 0, 0.9416, 0.25], ["Zn", "4c", 0, 0.3463, 0.25]], "relaxed_in": "r²SCAN", "starting_structure": "a calculated one from the Alexandria database"}, "ground_state": {"method": "r²SCAN", "program": "our DFT code", "energy_above_hull_meV_per_atom": 39, "magnetic_order": "none"}, "notes_on_the_results": {"notes": ["Within 1.5 eV of the Fermi level the density of states, per eV and atom and averaged over about 0.1 eV, is highest (2.57) at −1.10 eV. It stays above half of that from −1.28 to −0.68 eV. Within 1.5 eV of the Fermi level it is lowest (0.26) at the upper end of that range.", "The rest of the states lies in shells that aren't named, such as most elements' outer s, or in no orbital, as between the atoms. At the Fermi level it is so large that the named shells are a poor description. Most metals' empty p shells aren't projected on, so their neighbours' counts and shares take in part of that weight."]}, "run_times": {"this_property": ["Our DFT code, r²SCAN single point with density of states (10 atoms, 9×9×9 k-mesh, 16×16×16 k-mesh for the density of states): 51 s on 16 vCPUs (AMD EPYC)."]}}